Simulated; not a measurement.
{"formula": "Y5ZrRh6", "space_group": "Immm", "property": "plasma frequency and Fermi velocity", "method": {"name": "r²SCAN", "program": "The DFT code and BoltzTraP2 26.3.1", "known_error": "In our tests on 28 metals, its plasma frequencies missed the measured ones by 13% in the median and were mostly too high, most of all in the magnets Fe and FeSn, at 1.7 and 2.6 times the measured."}, "notes": ["BoltzTraP2 interpolated the bands from 2800 irreducible k-points. The sums over the Fermi surface are at 300 K, without spin–orbit coupling. The plasma frequency is Drude's, unscreened. All electrons are taken to have one mean free path λ, which isn't calculated. Correlations that make electrons heavier are left out."], "values": {"plasma_frequency_eV": 4.3, "rms_fermi_velocity_1e5_m_per_s": 4.98, "resistivity_times_mean_free_path_1e-16_ohm_m2": 14.8, "lowest_plasma_frequency_eV": 4.12, "highest_plasma_frequency_eV": 4.4, "resistivity_times_mean_free_path_along_best_axis_1e-16_ohm_m2": 14.7, "resistivity_times_mean_free_path_along_worst_axis_1e-16_ohm_m2": 15.1}, "structure": {"cell": {"a": 4.794, "b": 6.81, "c": 14.388}, "sites": [["Y", "2a", 0, 0, 0], ["Y", "4i", 0, 0, 0.332], ["Y", "4j", 0.5, 0, 0.1659], ["Zr", "2d", 0.5, 0, 0.5], ["Rh", "4h", 0, 0.2329, 0.5], ["Rh", "8l", 0, 0.2592, 0.1596]], "relaxed_in": "r²SCAN", "starting_structure": "a calculated one from the Alexandria database"}, "ground_state": {"method": "r²SCAN", "program": "dft", "energy_above_hull_meV_per_atom": 9, "magnetic_order": "none"}, "notes_on_the_results": {"notes": ["The plasma frequency is 4.40 eV along a, 4.36 along c and 4.12 along b, with a root mean square of 4.30. On their own k-mesh, these sums have 0.56 states per eV and atom at the Fermi level.", "The resistivity times λ is 14.7 × 10⁻¹⁶ Ω m² along c, 14.7 along a and 15.1 along b, with a harmonic mean of 14.8."]}, "run_times": {"this_property": ["r²SCAN single point with band energies, 11 runs (12 atoms, 192 k-points): from 10 s (bands at 65 k-points) to 47 s (bands at 933 k-points) on 16 vCPUs, summing to 5.5 min.", "BoltzTraP2, band interpolation and Boltzmann transport, 5 runs (12 atoms, 9 bands): from 8 s (65 irreducible k-points) to 66 s (2,800 irreducible k-points) on 4 vCPUs, summing to 1.7 min.", "Together these used 95 vCPU-minutes."]}}